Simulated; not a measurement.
{"formula": "Y2NiPd", "space_group": "P2_1/m", "property": "relaxed structure and formation energy", "method": {"name": "r²SCAN", "program": "dft", "known_error": "On alloys and other crystals with few anions or none in our tests, it missed measured formation enthalpies by 0.05 eV per atom and volumes by 1.5% on average. Its competing phases and elements may have used any of our builds. Put on one zero, their energies agreed within 0.13 meV per atom in nine of ten, but about one magnetic run in fifty ended in another state."}, "notes": ["A learned potential took the relaxation's first steps, and DFT finished it. No distortion of lower symmetry was looked for, except any that an order of spins or orbitals brings, so the crystal may be unstable against one.", "The hull is built from a list of measured and predicted phases of these elements, in the same method. Most of those were relaxed by a learned potential and then loosely by DFT, which in a few left the potential's cell as it was.", "In our tests the cohesive energies of 22 transition metals missed by 0.4 eV per atom on average, and a compound carries its elements' errors in proportion.", "The states at the Fermi level are averaged over about 0.1 eV.", "A label such as Y1 counts that element's sites, in the structure's order.", "The formation energy is relative to hcp Y (ferromagnetic in r²SCAN, unlike the real metal; the moments lower that metal by about 40 meV per Y atom), ferromagnetic fcc Ni and fcc Pd (ferromagnetic in r²SCAN, unlike the real metal; the moments lower that metal by about 10 meV per Pd atom)."], "structure": {"cell": {"a": 5.47, "b": 4.399, "c": 7.035, "beta": 90.67}, "sites": [["Y", "2e", 0.1387, 0.25, 0.307], ["Y", "2e", 0.3588, 0.25, 0.826], ["Ni", "2e", 0.8738, 0.25, 0.9666], ["Pd", "2e", 0.6517, 0.25, 0.4574]], "relaxed_in": "r²SCAN", "before_relaxation": {"source": "a calculated one from the Open Quantum Materials Database", "space_group": "P2_1/m", "cell": {"a": 5.497, "b": 4.473, "c": 7.014, "beta": 90.86}, "sites": [["Y", "2e", 0.1408, 0.25, 0.3071], ["Y", "2e", 0.3556, 0.25, 0.8252], ["Ni", "2e", 0.8644, 0.25, 0.9642], ["Pd", "2e", 0.6535, 0.25, 0.4587]]}}, "values": {"formation_energy_eV_per_atom": -0.636, "energy_above_hull_meV_per_atom": 11, "cohesive_energy_eV_per_atom": 4.88, "band_gap_eV": 0.0, "states_at_fermi_level_per_eV_per_atom": 0.7, "unenhanced_sommerfeld_coefficient_mJ_per_K2_per_mol_of_atoms": 1.66, "density_g_per_cm3": 6.73, "volume_Å3_per_atom": 21.16, "magnetic_order": "none", "dimensions_of_bonding": 3, "is_polar": false, "nearest_neighbours_Å": {"Ni–Ni": 2.64, "Y–Ni": 2.78, "Pd–Pd": 2.82}, "neighbours": {"Y1": "3 Ni (1 at 2.78 and 2 at 2.92 Å), 4 Pd (1 at 2.88, 2 at 2.98 and 1 at 2.99 Å) and 5 Y (3 at 3.61 and 2 at 3.65 Å)", "Y2": "4 Ni (1 at 2.84, 2 at 2.94 and 1 at 2.98 Å), 3 Pd (2 at 2.97 and 1 at 3.06 Å) and 7 Y (3 at 3.61, 2 at 3.62 and 2 at 3.65 Å)", "Ni": "2 Ni at 2.64 Å and 7 Y at 2.78 to 2.98 Å", "Pd": "2 Pd at 2.82 Å and 7 Y at 2.88 to 3.06 Å"}, "shortest_distances_of_other_pairs_Å": {"Ni–Pd": 3.67}, "lowest_mixture_of_other_formulas": [{"formula": "YNi", "space_group": "Pnma", "share_of_atoms": 0.5, "formation_energy_eV_per_atom": -0.374, "structure_is_from": "the Materials Project"}, {"formula": "YPd", "space_group": "Cmcm", "share_of_atoms": 0.5, "formation_energy_eV_per_atom": -0.921, "structure_is_from": "the Materials Project"}], "energy_above_that_mixture_meV_per_atom": 11}, "notes_on_the_results": {"notes": ["Learned potentials relaxed some other structures of this formula and put them higher, and DFT didn't calculate them. The nearest is in space group Fm-3m, and is estimated to lie about 60 meV per atom higher.", "The relaxed crystal is itself among the listed phases, one from OQMD.", "No lower state came from starting with parallel or opposed spins."]}, "run_times": {"relaxation_and_ground_state": ["The learned potential PET-OMat, first guess at the structure, which DFT may not use (8 atoms): 12 s on 4 vCPUs (Intel Xeon).", "r²SCAN single point, 9 runs (8 atoms): from 13 s (200 k-points, light settings) to 43 s (200 k-points, spin-polarised, light settings) on 4 vCPUs (AMD EPYC), summing to 3.9 min.", "r²SCAN single point, 3 runs: from 12 s (8 atoms, 540 k-points) to 19 s (16 atoms, 100 k-points, spin-polarised, light settings) on 16 vCPUs (AMD EPYC), summing to 49 s.", "r²SCAN relaxation (8 atoms, 240 k-points, 5 steps): 11 s on 16 vCPUs (AMD EPYC).", "r²SCAN single point with band energies (8 atoms, 240 k-points, bands at 366 k-points): 12 s on 16 vCPUs (AMD EPYC).", "Together these used 36 vCPU-minutes."]}}